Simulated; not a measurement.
{"formula": "BaLaAgS3", "space_group": "Pnma", "property": "lattice thermal conductivity", "of": {"temperature_K": 300}, "method": {"name": "the phonons' Boltzmann equation with three-phonon, four-phonon and isotope scattering, and wave-like tunnelling between branches, on forces from r²SCAN+rVV10", "program": "The DFT code, phono3py 4.13 and FourPhonon 1.3, with our own scripts for the force constants", "known_error": "In our test of r²SCAN near 300 K on 44 crystals that are bonded in three dimensions, it lay typically 13% above single crystals' measured values and 50% above polycrystals', and one in ten was off by a factor of 2."}, "notes": ["The crystal is taken as perfectly ordered, and any mixing of its elements on one kind of site, as in a solid solution, would usually lower the conductivity, and greatly if their masses differ widely.", "The conductivity is a mean over directions, for the perfect lattice as it is at 0 K, whether or not that survives to this temperature.", "The force constants were fitted to the forces in 58 randomly displaced supercells, with Born charges found by perturbation theory with r²SCAN.", "The strongest bonds set the cubic forces' share, which says little of a loosely held atom.", "The carriers' medians are weighted by the heat that each mode carries, and that of the free path needn't be the product of the other two. These medians follow whichever modes still carry the heat, so more scattering can raise them.", "The carriers' speed along a direction is only its part that way, and the figures that name no direction are of the mean.", "Branches are counted from the lowest at each wavevector.", "The phonons' mesh has 325 wavevectors, and a listed mode's share of the heat is that of all its equivalent wavevectors together. The modes nearest Γ also stand for the longer waves that the mesh misses, so their shares, and those of the lowest frequencies, depend on the mesh.", "Tunnelling between branches is in the conductivity, and is left out of the shares of the heat and of the medians.", "Wavevectors q are in the reciprocal axes of the conventional cell.", "The remaining notes are on the crystal's structure and ground state.", "r²SCAN+rVV10 puts Cu's and Ag's filled d levels too high, so such a compound's gap is typically 0.6 to 1.1 eV too narrow, and can close."], "caution": "The crystal's structure or ground state is in some doubt; see the notes after the results.", "structure": {"cell": {"a": 10.778, "b": 4.237, "c": 13.64}, "sites": [["Ag", "4c", 0.2388, 0.25, 0.2227], ["Ba", "4c", 0.2713, 0.25, 0.4978], ["La", "4c", 0.0109, 0.25, 0.7407], ["S", "4c", 0.0466, 0.25, 0.1171], ["S", "4c", 0.2568, 0.25, 0.8298], ["S", "4c", 0.4208, 0.25, 0.1067]], "relaxed_in": "r²SCAN+rVV10", "starting_structure": "a calculated one from the Open Quantum Materials Database"}, "values": {"conductivity_W_per_m_K": 1.7, "conductivity_by_axis_W_per_m_K": {"a": 1.2, "b": 2.6, "c": 1.2}, "isotopically_pure_conductivity_W_per_m_K": 1.7, "conductivity_in_100_nm_grains_W_per_m_K": 1.3, "conductivity_by_axis_within_one_100_nm_grain_W_per_m_K": {"a": 1.0, "b": 2.1, "c": 0.83}, "frequency_below_which_heat_is_carried_in_100_nm_grains_cm-1": {"50%": 53, "90%": 119}, "percent_of_heat_by_the_lowest_three_branches_in_100_nm_grains": 31, "lattice_thermal_diffusivity_mm2_per_s": 1.1, "isochoric_heat_capacity_MJ_per_m3_K": 1.51, "heat_carriers": {"median_free_path_nm": 15, "median_speed_km_per_s": 1.7, "median_lifetime_ps": 10, "percent_of_heat_capacity_that_carries_half_the_heat": 1.6}, "heat_carriers_along_the_best_direction": {"median_speed_km_per_s": 1.5, "median_lifetime_ps": 9.0, "percent_of_heat_capacity_that_carries_half_the_heat": 1.6}, "heat_carriers_along_the_worst_direction": {"median_speed_km_per_s": 1.3, "median_lifetime_ps": 8.4, "percent_of_heat_capacity_that_carries_half_the_heat": 1.4}, "frequency_below_which_heat_is_carried_cm-1": {"50%": 45, "90%": 114}, "percent_of_heat_by_frequency_cm-1": {"0 to 20": 19, "20 to 40": 27, "40 to 60": 22, "60 to 80": 11, "80 to 100": 6, "100 to 120": 8, "120 to 140": 4, "over 140": 3}, "percent_of_heat_by_branch": {"1": 12, "2": 15, "3": 14, "4": 11, "5": 5, "6": 4, "7 to 72": 40}, "modes_that_carry_the_most_heat": [{"branch": 3, "at": "q = (0, 0, 1/5)", "equivalent_wavevectors": 2, "frequency_cm-1": 18, "speed_km_per_s": 3.5, "lifetime_ps": 100, "percent_of_heat": 5.2}, {"branch": 2, "at": "q = (0, 1/13, 1/5)", "equivalent_wavevectors": 4, "frequency_cm-1": 17, "speed_km_per_s": 2.2, "lifetime_ps": 73, "percent_of_heat": 3.0}, {"branch": 3, "at": "q = (0, 1/13, 0)", "equivalent_wavevectors": 2, "frequency_cm-1": 27, "speed_km_per_s": 4.4, "lifetime_ps": 28, "percent_of_heat": 2.9}, {"branch": 4, "at": "q = (0, 1/13, 1/5)", "equivalent_wavevectors": 4, "frequency_cm-1": 34, "speed_km_per_s": 4.1, "lifetime_ps": 17, "percent_of_heat": 2.4}, {"branch": 4, "at": "q = (1/5, 1/13, 1/5)", "equivalent_wavevectors": 8, "frequency_cm-1": 40, "speed_km_per_s": 3.0, "lifetime_ps": 12, "percent_of_heat": 1.7}, {"branch": 1, "at": "q = (0, 1/13, 0)", "equivalent_wavevectors": 2, "frequency_cm-1": 14, "speed_km_per_s": 2.3, "lifetime_ps": 56, "percent_of_heat": 1.6}, {"branch": 2, "at": "q = (1/5, 0, 0)", "equivalent_wavevectors": 2, "frequency_cm-1": 15, "speed_km_per_s": 2.3, "lifetime_ps": 52, "percent_of_heat": 1.5}, {"branch": 1, "at": "q = (1/5, 1/13, 1/5)", "equivalent_wavevectors": 8, "frequency_cm-1": 20, "speed_km_per_s": 2.0, "lifetime_ps": 20, "percent_of_heat": 1.2}], "heat_capacity_weighted_anharmonic_linewidth_percent_of_frequency": 2.1, "cubic_forces_at_classical_thermal_displacements_percent_of_harmonic": 21, "four_phonon_percent_of_heat_carrying_phonons_scattering": 10, "tunnelling_percent_of_conductivity": 8}, "ground_state": {"method": "r²SCAN+rVV10", "program": "dft", "energy_above_hull_meV_per_atom": 0, "magnetic_order": "none"}, "notes_on_the_results": {"notes": ["The conductivity would be 12% higher without four-phonon scattering, and 1% lower in the relaxation-time approximation.", "Our own correction for the longest sound waves, which phono3py's mesh samples poorly, gives 10% of the conductivity.", "The grains' walls are taken to scatter every phonon. The conductivity in grains includes 0.13 W/(m K) of tunnelling, which was calculated again with the walls' scattering added to the modes' widths. The values by axis within one grain include tunnelling.", "Tunnelling isn't calculated again for the mean values without four-phonon scattering and with one isotope of each element, but is held at 0.13 W/(m K).", "By the fitted force constants, the lowest optical mode at Γ is 25 cm⁻¹, moving the atoms mostly along a, with 43% of its kinetic energy on Ba, 28% on La, 16% on S and 12% on Ag; and the lowest mode of the waves that double the cell, at q = (0, 0, 1/2), is 21 cm⁻¹, moving the atoms mostly along a, with 29% of its kinetic energy on La, 28% on Ba, 23% on Ag and 20% on S. Under 40 cm⁻¹ the fit can be off by tens of cm⁻¹, and can hide a weak instability. A mode can be low because its atoms are heavy, so these shares needn't show which atom is held most loosely.", "A separate calculation of its harmonic spectrum, by frozen waves, found no imaginary mode at its own wavevectors.", "The remaining notes are on the crystal's structure and ground state.", "Learned potentials relaxed some other structures of this formula and put them higher, and DFT didn't calculate them, so one may still be lower."]}, "run_times": {"this_property": ["Drawing of randomly displaced supercells: 2 s on 4 vCPUs (AMD EPYC).", "r²SCAN+rVV10 single point, 62 runs: from 11 s (72 atoms, 4 k-points) to 3.4 min (120 atoms, 2×2×2 k-mesh) on 16 vCPUs, summing to 36 min.", "r²SCAN DFPT permittivity and Born charges with their ground state (24 atoms, 32 k-points, further k-points of its own for the field's response): 41 s on 16 vCPUs (AMD EPYC).", "phono3py and FourPhonon, phonon Boltzmann transport with three-phonon scattering and randomly sampled four-phonon processes, after a fit of force constants to given forces (24 atoms, 325 three-phonon q-points): 5.8 min on 16 vCPUs (AMD EPYC).", "Together these used 11 vCPU-hours."]}}